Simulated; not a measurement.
{"formula": "ErCoO3", "space_group": "Pnma", "property": "orbital make-up of the electronic states", "method": {"name": "r²SCAN+U (U = 2.3 eV on Co), with Löwdin's projections of the states", "program": "our DFT code", "known_error": "In our tests on eleven compounds of Cr to Ni, VASP's U, which acts on other orbitals than our DFT code's, gave the d states 1 to 9 points more of the valence edge, in one made the lowest empty state another band's, and moved the d states' centre up by up to 0.4 eV and the anion's p down by up to 0.6 in the five where those were compared, while another choice of orbitals often changes a share by 10 to 60% of itself."}, "notes": ["Our DFT code projects the states on free atoms' orbitals, made orthogonal by Löwdin's method, and our own script averages over energy, so counts and shares are approximate.", "A shell's centre is the mean energy of the middle 80% of its filled states, over all its element's atoms, and its marks are the means around their 10% and 90% points. Its count includes its share of the bonds, so a formally empty shell has one too.", "What a shell has below the lowest energy that is counted, as in the 2s bands of N, O and F, is left out, so its count can be short.", "Energies are from the valence-band top, and states are counted down to −12 eV. A shell may have gaps between its marks, so its centre is a mean and needn't be a level. Weight in a distant band can pull a mark far out, and the centre too.", "The U lowers the filled states of the shell that it acts on and raises the empty ones, so these figures depend on its size.", "The shares of the highest filled and the lowest empty state are means over any states that are degenerate with them. Those within 0.3 eV can differ, since a flatter band nearby can outweigh that state.", "The rest of the states lies in shells that aren't named, such as most elements' outer s, or in no orbital, as between the atoms. Most metals' empty p shells aren't projected on, so their neighbours' counts and shares take in part of that weight.", "The d shell of Er is wide enough to take in part of the neighbours' states, so its weight in the filled states can be too high.", "The remaining notes are on the crystal's structure and ground state.", "Er is calculated as trivalent, with its 4f electrons held in the core, so their moment and levels are left out. Its PAW file is pslibrary's, regenerated with an added f projector that was set by agreement with VASP.", "In a compound of low-spin Fe, Co or Ni without moments, the gap in r²SCAN+U can be too wide as well as too narrow."], "caution": "The crystal's structure or ground state is in some doubt; see the notes after the results.", "structure": {"cell": {"a": 5.401, "b": 7.308, "c": 5.083}, "sites": [["Er", "4c", 0.0734, 0.25, 0.5205], ["Co", "4a", 0, 0, 0], ["O", "4c", 0.4703, 0.25, 0.3968], ["O", "8d", 0.1981, 0.5515, 0.3081]], "relaxed_in": "r²SCAN+U (U = 2.3 eV on Co)", "starting_structure": "a measured one from the Crystallography Open Database"}, "values": {"filled_shells": {"Er 5d": {"electrons_per_atom": 1.2, "centre_eV": -3.23, "lower_mark_eV": -5.4, "upper_mark_eV": -0.8}, "Co 3d": {"electrons_per_atom": 7.2, "centre_eV": -2.18, "lower_mark_eV": -4.7, "upper_mark_eV": -0.3}, "O 2p": {"electrons_per_atom": 5.0, "centre_eV": -2.68, "lower_mark_eV": -5.1, "upper_mark_eV": -0.4}}, "shares_within_0.3_eV_of_the_valence_band_top_percent": {"O 2p": 53, "Co 3d": 43, "Er 5d": 2, "the rest": 2}, "shares_within_0.3_eV_of_the_conduction_band_bottom_percent": {"Co 3d": 79, "O 2p": 14, "Er 5d": 1, "the rest": 6}, "shares_of_the_highest_filled_state_percent": {"O 2p": 51, "Co 3d": 45, "Er 5d": 2, "the rest": 1}, "shares_of_the_lowest_empty_state_percent": {"Co 3d": 82, "O 2p": 10, "Er 5d": 2, "the rest": 5}}, "ground_state": {"method": "r²SCAN+U", "program": "our DFT code", "energy_above_hull_meV_per_atom": 0, "magnetic_order_without_4f_moments": "none"}, "notes_on_the_results": {"notes": ["The remaining notes are on the crystal's structure and ground state.", "Learned potentials relaxed some other structures of this formula and put them higher, and DFT didn't calculate them, so one may still be lower."]}, "run_times": {"this_property": ["Our DFT code, r²SCAN+U single point with density of states (20 atoms, 100 k-points, 880-point k-mesh for the density of states): 31 s on 16 vCPUs (AMD EPYC)."]}}